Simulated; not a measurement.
{"formula": "Na3Sc3CrSe8", "space_group": "R-3m", "property": "orbital make-up of the electronic states", "method": {"name": "r²SCAN, with Löwdin's projections of the states", "program": "our DFT code", "known_error": "In our tests on 61 crystals, our DFT code and VASP agreed within 0.05 eV on a centre and 1 point on a share nine times in ten, but another choice of orbitals often changes a share by 10 to 60% of itself, and typically moves a centre by 0.1 eV, or by 0.3 for an early metal's d and 0.7 for a metal's p."}, "notes": ["Our DFT code projects the states on free atoms' orbitals, made orthogonal by Löwdin's method, and our own script averages over energy, so counts and shares are approximate.", "A shell's centre is the mean energy of the middle 80% of its filled states, over all its element's atoms, and its marks are the means around their 10% and 90% points. Its count includes its share of the bonds, so a formally empty shell has one too.", "Energies are from the Fermi level, and states are counted down to −17 eV. A shell may have gaps between its marks, so its centre is a mean and needn't be a level. Weight in a distant band can pull a mark far out, and the centre too.", "Densities of states are of both spins, and are converged to about 5%, except beside narrow peaks and in dips. Those at the Fermi level are averaged over about 0.1 eV, so beside a steep edge they take in its tail.", "The rest of the states lies in shells that aren't named, such as most elements' outer s, or in no orbital, as between the atoms. Most metals' empty p shells aren't projected on, so their neighbours' counts and shares take in part of that weight.", "The d shell of Sc is wide enough to take in part of the neighbours' states, so its weight in the filled states and at the Fermi level can be too high.", "These states are calculated without spin–orbit coupling, which would split Se 4p.", "The remaining notes are on the crystal's structure and ground state.", "Without a U, r²SCAN can turn an insulating sulfide or selenide with moments into a metal, as r²SCAN did GaV₄S₈ in our tests, though most such metals had no gap in HSE06 either.", "r²SCAN can give a metal moments that are too large, or that the real one lacks, and can choose the wrong order."], "caution": "The crystal's structure or ground state is in some doubt; see the notes after the results.", "structure": {"cell": {"a": 7.615, "c": 21.247}, "sites": [["Na", "9d", 0.5, 0, 0.5], ["Sc", "9e", 0.5, 0, 0], ["Cr", "3a", 0, 0, 0], ["Se", "6c", 0, 0, 0.2597], ["Se", "18h", 0.1601, 0.8399, 0.0705]], "relaxed_in": "r²SCAN", "starting_structure": "a calculated one from the Alexandria database"}, "values": {"filled_shells": {"Sc 3d": {"electrons_per_atom": 1.6, "centre_eV": null, "lower_mark_eV": null, "upper_mark_eV": -0.9}, "Cr 3d": {"electrons_per_atom": 4.7, "centre_eV": -1.59, "lower_mark_eV": -3.7, "upper_mark_eV": -0.4}, "Se 4p": {"electrons_per_atom": 4.8, "centre_eV": -1.95, "lower_mark_eV": -3.4, "upper_mark_eV": -0.6}}, "states_at_the_fermi_level_per_eV_per_atom": 0.24, "mean_states_per_eV_per_atom_in_ranges_from_the_fermi_level": {"−1.5 to 0 eV": 0.85, "−0.3 to 0 eV": 0.38, "0 to 0.3 eV": 0.18, "0 to 1.5 eV": 0.044}, "shares_at_the_fermi_level_percent": {"Se 4p": 82, "Cr 3d": 12, "Sc 3d": 4, "the rest": 2}, "states_at_the_fermi_level_per_eV_per_atom_of_its_element": {"Sc 3d": 0.053, "Cr 3d": 0.42, "Se 4p": 0.37}}, "ground_state": {"method": "r²SCAN", "program": "our DFT code", "energy_above_hull_meV_per_atom": 50, "magnetic_order": "antiferromagnetic", "kind_of_order_is_decided_in_this_method": false}, "notes_on_the_results": {"notes": ["Part of Sc 3d lies far down, among the s bands, which pull its lower mark down to −8.1 eV, and can pull its centre too, which comes out at −2.20 eV, so neither is given as a value.", "Within 1.5 eV of the Fermi level the density of states, per eV and atom and averaged over about 0.1 eV, is highest (1.82) at −1.45 eV. It stays above half of that from −2.12 to −1.27 eV, which reaches beyond those 1.5 eV. Within 1.5 eV of the Fermi level it is lowest (0.000) at +1.10 eV.", "The remaining notes are on the crystal's structure and ground state.", "The magnetic order is undecided, since the lowest states are too close to rank with confidence.", "The ground state's Fermi level lies about 0.4 eV below a gap of about 1.4 eV, with 2 holes between them for every 30 atoms."]}, "run_times": {"this_property": ["Our DFT code, r²SCAN single point with density of states (30 atoms, 6×6×6 k-mesh, 10×10×10 k-mesh for the density of states, spin-polarised): 3.8 min on 16 vCPUs (Intel Xeon)."]}}